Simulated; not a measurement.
{"subject": "Segregation of Au to the coincidence interface of Mo(110) with N-terminated TiN(111)", "series": ["Guests at the coincidence interface of Mo(110) with N-terminated TiN(111), in which the guest changes", "Au at the interfaces of Mo (bcc), in which the other material or the faces that meet changes"], "method": "Plane-wave PAW r²SCAN, at a cutoff of 510 eV, with no spin–orbit coupling, zero-point energy or entropy. The periodic cell has 174 sites and one guest for every 0.98 nm² of the interface, 7.7 Å from its images. Its size is fixed, and its second interface, whose atoms are held, is 12.5 Å away across the Mo. The learned potential PET-MAD proposed forms at the interface from 42 starts. r²SCAN relaxed 9 of those forms, mostly the likeliest to be lowest. The perfect crystal, in a cell of 128 sites, was searched likewise. The starts had the guest both on sites and in holes, and an atom that it replaces goes to the perfect crystal. A guest beside a vacancy wasn't tried, and a large one may lie lower there. Nor was it tried on the sites of the TiN or inside that, where it may lie lower. Relaxations ran to 0.015 eV/Å, looser than the program's default, on 4 k-points with a Gaussian smearing of 0.25 eV. Each energy is a single point on 27 k-points, at a smearing of 0.15 eV, with a search for lower electronic states, extrapolated to no smearing. In those the program solves a few k-points and interpolates to the rest, which isn't its default, and the search's trials take a coarser mesh. The other cells' meshes are about as dense. The other methods are such single points on r²SCAN's lowest structures, scaled to their own volume of Mo: PBEsol (480 eV, lengths × 0.9932) and RPBE (480 eV, lengths × 1.008). Neighbours are an element's atoms up to 1.25 times as far as its nearest. A segregation energy is a form's energy less that of the guest's lowest form in the perfect crystal, so a negative one means that the interface binds it. Whether the guest would dissolve or precipitate isn't tested.", "known_errors": "In our tests on 6 cases at interfaces, twice the area moved the lowest segregation energy by 0.04 eV on average (8% of the mean size, and at most 0.11 eV), and the change in the work of separation by 0.07 eV on average (8% of the mean size, and at most 0.18 eV). Harder searches on other potentials found a form over 0.05 eV lower, in the bulk or at the interface, in none of 20 random cases, and on the faces in 4 of 20. None of those tests had a compound wire or SiO2. ", "lab_check": "Too few measurements could be compared to pass or fail our segregation energies at interfaces. Against the only one, a loosely measured enthalpy at Al's interface with Al₂O₃, r²SCAN bound the guest too weakly, by 57% of the measured size.", "clean_interface": {"method": "r²SCAN", "surface_cells_of_wire_and_partner": [14, 13], "angle_between_their_shortest_lattice_vectors_deg": 0.8, "wire_strain_percent": 0, "partner_principal_strains_percent": [0.2, -2.7], "wire_thickness_A": 12.5, "partner_thickness_A": 8.9, "wire_atoms_in_a_full_layer": 14, "wire_atoms_added_at_the_interface": -1, "wires_outer_layers": [{"atoms": 13, "spacing_from_the_partners_first_layer_A": 1.27}], "pairs_across_the_interface": {"Mo-N": {"shortest_A": 2.07, "within_2.7_A": {"pairs_per_nm2": 39.7, "mean_A": 2.13}}, "Mo-Ti": {"shortest_A": 2.92, "within_3.77_A": {"pairs_per_nm2": 39.7, "mean_A": 3.05}}}, "work_of_separation_J_m2": 5.24, "parted_face": "The faces keep the interface's own arrangement or number of atoms, so they aren't both perfect.", "work_of_adhesion_against_a_perfect_face_J_m2": 4.75, "work_of_parting_one_layer_within_the_wire_J_m2": 5.84, "found_by": "learned potentials' searches over translations and the number of the wire's atoms, with the lowest forms relaxed in r²SCAN. The orientation and termination were chosen, and the interface was kept sharp."}, "in_the_perfect_crystal": [{"form": "in place of Mo", "r²SCAN": {"site_without_the_guest": {"neighbours": "14 Mo at a mean 2.91 Å", "Voronoi_volume_A3": 15.6}, "guest_to_neighbours_A": {"Mo": [2.8, 2.8, 2.8, 2.8, 2.8, 2.8, 2.8, 2.8, 3.11, 3.11, 3.11, 3.11, 3.11, 3.11]}, "guest_Voronoi_volume_A3": 16.3, "largest_move_of_the_host_A": 0.07, "guest_Bader_charge_e": -1.15}}], "at_the_interface": [{"form": "in place of Mo, 3.0 Å from the plane", "such_places_per_nm2": 1.02, "r²SCAN": {"site_without_the_guest": {"neighbours": "13 Mo at a mean 2.89 Å and 3 N at a mean 4.22 Å", "Voronoi_volume_A3": 15.9}, "guest_to_neighbours_A": {"Mo": [2.74, 2.76, 2.81, 2.82, 2.83, 2.83, 2.85, 2.86, 2.88, 2.98, 3.07, 3.18, 3.21], "N": [3.51]}, "guest_Voronoi_volume_A3": 16.5, "largest_move_of_the_host_A": 0.15, "guest_Bader_charge_e": -1.17, "segregation_energy_eV": -0.85}}, {"form": "in place of Mo, 3.0 Å from the plane", "such_places_per_nm2": 1.02, "r²SCAN": {"site_without_the_guest": {"neighbours": "13 Mo at a mean 2.89 Å and 2 N at a mean 4.06 Å", "Voronoi_volume_A3": 16.0}, "guest_to_neighbours_A": {"Mo": [2.74, 2.77, 2.8, 2.8, 2.82, 2.83, 2.83, 2.89, 2.89, 2.97, 3.12, 3.14, 3.25], "N": [3.51]}, "guest_Voronoi_volume_A3": 16.6, "largest_move_of_the_host_A": 0.14, "guest_Bader_charge_e": -1.16, "segregation_energy_eV": -0.82}}, {"form": "in place of Mo, 2.9 Å from the plane", "such_places_per_nm2": 1.02, "r²SCAN": {"site_without_the_guest": {"neighbours": "13 Mo at a mean 2.89 Å and 3 N at a mean 4.17 Å", "Voronoi_volume_A3": 15.9}, "guest_to_neighbours_A": {"Mo": [2.75, 2.76, 2.79, 2.82, 2.83, 2.83, 2.85, 2.86, 2.9, 2.99, 3.03, 3.17, 3.21], "N": [3.52]}, "guest_Voronoi_volume_A3": 16.5, "largest_move_of_the_host_A": 0.17, "guest_Bader_charge_e": -1.18, "segregation_energy_eV": -0.79}}, {"form": "in place of Mo, 3.0 Å from the plane", "such_places_per_nm2": 1.02, "r²SCAN": {"site_without_the_guest": {"neighbours": "13 Mo at a mean 2.90 Å and 3 N at a mean 4.18 Å", "Voronoi_volume_A3": 16.2}, "guest_to_neighbours_A": {"Mo": [2.74, 2.78, 2.79, 2.79, 2.8, 2.83, 2.86, 2.91, 2.94, 2.98, 3.11, 3.18, 3.29], "N": [3.5, 4.36]}, "guest_Voronoi_volume_A3": 16.7, "largest_move_of_the_host_A": 0.2, "guest_Bader_charge_e": -1.15, "segregation_energy_eV": -0.76}}, {"form": "in place of Mo, 3.0 Å from the plane", "such_places_per_nm2": 1.02, "r²SCAN": {"site_without_the_guest": {"neighbours": "13 Mo at a mean 2.92 Å", "Voronoi_volume_A3": 16.2}, "guest_to_neighbours_A": {"Mo": [2.73, 2.75, 2.77, 2.79, 2.81, 2.86, 2.87, 2.95, 3.04, 3.09, 3.13, 3.15, 3.27], "N": [3.76, 4.0, 4.08]}, "guest_Voronoi_volume_A3": 17.0, "largest_move_of_the_host_A": 0.19, "guest_Bader_charge_e": -1.15, "segregation_energy_eV": -0.65}}, {"form": "in place of Mo, 3.0 Å from the plane", "such_places_per_nm2": 1.02, "r²SCAN": {"site_without_the_guest": {"neighbours": "13 Mo at a mean 2.91 Å", "Voronoi_volume_A3": 16.1}, "guest_to_neighbours_A": {"Mo": [2.72, 2.75, 2.77, 2.8, 2.8, 2.85, 2.87, 3.0, 3.01, 3.03, 3.13, 3.16, 3.25]}, "guest_Voronoi_volume_A3": 16.9, "largest_move_of_the_host_A": 0.15, "guest_Bader_charge_e": -1.15, "segregation_energy_eV": -0.63}}, {"form": "in place of Mo, 3.0 Å from the plane (the roomiest site)", "such_places_per_nm2": 1.02, "r²SCAN": {"site_without_the_guest": {"neighbours": "12 Mo at a mean 2.89 Å and 3 N at a mean 4.04 Å", "Voronoi_volume_A3": 16.3}, "guest_to_neighbours_A": {"Mo": [2.73, 2.76, 2.77, 2.8, 2.81, 2.85, 2.86, 2.89, 3.07, 3.12, 3.14, 3.21, 3.26], "N": [3.7, 4.1, 4.1]}, "guest_Voronoi_volume_A3": 17.0, "largest_move_of_the_host_A": 0.24, "guest_Bader_charge_e": -1.15, "segregation_energy_eV": -0.56}}, {"form": "in place of Mo, 0.6 Å from the plane (the tightest site)", "such_places_per_nm2": 1.02, "r²SCAN": {"site_without_the_guest": {"neighbours": "3 N at a mean 2.13 Å and 10 Mo at a mean 2.96 Å", "Voronoi_volume_A3": 13.3}, "guest_off_that_site_A": 0.45, "guest_to_neighbours_A": {"N": [2.54, 2.58, 2.59], "Mo": [2.58, 2.58, 2.8, 2.9, 2.94, 2.97, 3.02, 3.03, 3.05, 3.09], "Ti": [3.39, 3.4, 3.41]}, "guest_Voronoi_volume_A3": 15.0, "largest_move_of_the_host_A": 0.2, "guest_Bader_charge_e": -0.66, "segregation_energy_eV": 1.03}}], "lowest_form": {"segregation_energy_eV": {"r²SCAN": -0.85, "PBEsol": -0.84, "RPBE": -0.78}, "agreement": "The methods agree on the sign. In r²SCAN, PBEsol and RPBE the interface binds the guest. They span 0.07 eV, or 8% of the largest."}, "cohesion": {"method": "The cell is parted between its two materials by 13 Å of vacuum, with a dipole correction, and relaxed. The change in the work of separation is the guest's energy on the faces less that in its lowest form at the interface (Rice and Wang's measure), so a positive one strengthens it and a negative one embrittles it. This is ideal brittle parting, with no plasticity, and it matters only as far as the guest gathers there. r²SCAN relaxed 10 forms on the faces, all but one from the potential. Some places that would also draw an added Mo atom out of the perfect crystal aren't counted for an added guest. The two materials stay joined at the cell's second interface.", "lab_check": "This sort missed its lab check, of the sign of a guest's effect on adhesion. With the guest in the lowest form that counted on either face, r²SCAN (in some cases r²SCAN+rVV10) had the right sign in 12 of 13 cases where it lowers a measured adhesion, and in 6 of 11 where it raises one (3 of 11 before we found values on oxides' faces unsound, and stopped counting them). With the guest kept on the wire's face those were 9 of 13 and 9 of 11. Most of the measurements are loose, and a bare face can be far more reactive than a real one.", "doubts": ["Some of these results are doubtful; see the notes after them."], "with_the_guest_on_the_face_of_the_wire": {"form": "in place of Mo, in the outermost plane of the face of Mo", "r²SCAN": {"site_without_the_guest": {"neighbours": "8 Mo at a mean 2.81 Å"}, "guest_off_that_site_A": 0.32, "guest_to_neighbours_A": {"Mo": [2.73, 2.79, 2.85, 2.91, 2.96, 2.97, 3.05, 3.33]}, "largest_move_of_the_host_A": 0.14, "guest_Bader_charge_e": -0.97, "change_in_work_function_eV": 0.01, "segregation_energy_eV": -2.46}, "change_in_work_of_separation_eV_per_guest": {"r²SCAN": -1.61, "PBEsol": -1.46, "RPBE": -1.64}}, "with_the_guest_on_the_face_of_the_other_material": {"form": "added, 1.9 Å beyond the outermost plane of the face of TiN", "r²SCAN": {"guest_to_neighbours_A": {"N": [1.96]}, "largest_move_of_the_host_A": 0.08, "guest_Bader_charge_e": 0.47, "change_in_work_function_eV": -1.46}}, "notes_on_the_results": {"doubts": ["So its faces are metastable, and the value of a guest that disturbs them is unsure by up to about 1.4 eV."]}}, "structure": {"about": "The lowest form at the interface, relaxed in r²SCAN, in Å, from the guest outwards. The interface is normal to z.", "cell": [[7.276, 2.573, 0.0], [-1.819, 12.863, 0.0], [-0.276, -3.55, 21.373]], "atoms": "Au 0.00 0.00 0.00; Mo -0.02 -1.57 2.24; Mo -1.07 2.54 -0.09; Mo -2.81 -0.02 -0.10; Mo 0.87 1.23 -2.38; Mo 0.99 -2.65 -0.07; Mo 2.83 -0.02 -0.09; Mo 1.41 1.04 2.24; Mo -1.54 1.04 2.17; Mo -0.96 -1.36 -2.35; Mo 1.71 2.44 -0.08; Mo -1.72 -2.53 -0.11; Mo 1.76 -1.33 -2.29; Mo -1.86 1.20 -2.32; N -0.07 0.21 3.51; Mo 2.92 -1.52 2.24; Mo -2.95 -1.53 2.22; Mo -0.04 3.60 2.18; Mo -0.08 3.78 -2.33; Mo 3.59 1.21 -2.33; N 1.47 -2.33 3.50; N -1.47 -2.34 3.51; Mo 3.65 -2.60 -0.10; Mo -3.78 2.46 -0.08; N 2.87 0.22 3.52; Mo -0.05 -3.91 -2.36; Mo -0.03 -0.07 -4.58; N -2.98 0.21 3.49; N 1.39 2.76 3.50; N -1.52 2.75 3.47; Mo -1.39 -4.11 2.22; Mo 1.64 -4.11 2.23; Ti 1.43 -0.62 4.76; Ti -1.48 -0.62 4.76; Mo 2.83 3.61 2.18; Mo 0.78 5.02 -0.08; Ti -0.07 1.92 4.76; Mo 2.65 3.78 -2.32; Mo -2.94 3.65 2.19; Mo -2.82 3.78 -2.33; Mo -0.96 2.49 -4.54; Mo 2.67 -3.92 -2.34; Mo -0.97 -5.21 -0.14; Mo 2.69 -0.07 -4.58; Mo -2.76 -0.08 -4.55; Mo -2.77 -3.91 -2.34; Mo 0.84 -2.63 -4.57; Mo -1.97 5.05 -0.09; Mo 1.78 2.49 -4.56; Mo 1.72 -5.26 -0.14; Mo -1.87 -2.64 -4.59; Ti 0.05 -3.17 4.75; Ti 2.86 1.93 4.78; Ti -2.99 1.93 4.75; N 0.13 -4.86 3.46; N 0.00 -1.48 5.97; N 1.40 1.08 5.97; N -1.53 1.08 5.97; Mo -3.69 2.48 -4.52; Mo 3.55 -2.62 -4.55; N -0.05 5.36 3.45; Ti -2.90 -3.18 4.76; Ti 3.00 -3.16 4.73; N -2.84 -4.89 3.49; Ti 1.36 4.50 4.73; Ti -1.57 4.50 4.69; Mo 1.46 6.21 2.17; N 3.13 -4.89 3.45; N 2.94 -1.47 5.95; N -2.94 -1.48 5.97; Mo 0.85 5.06 -4.51; Mo -0.98 6.35 -2.34; N -0.11 3.64 5.93; Mo -0.99 -5.20 -4.55; N 2.85 5.34 3.47; Mo 1.74 6.35 -2.34; Mo 0.86 1.24 -6.82; Mo 0.34 -6.63 2.21; Mo -1.89 5.07 -4.52; Mo -0.97 -1.34 -6.87; Mo 1.74 -5.21 -4.54; Mo -1.89 -6.50 -2.34; Mo -1.85 1.22 -6.82; Mo 1.78 -1.36 -6.87; Ti -0.05 0.22 7.25; N -1.39 -4.06 5.92; N 1.56 -4.06 5.90; Mo -2.62 -6.66 2.22; Ti -1.32 -5.74 4.69; N 2.83 3.64 5.96; N -3.04 3.65 5.91; Ti 1.63 -5.76 4.67; Ti 1.50 -2.36 7.17; Ti -1.45 -2.36 7.19; Mo -0.05 3.76 -6.73; Ti 2.89 0.21 7.23; Mo 3.58 1.23 -6.83; Ti -2.98 0.22 7.26; Mo -0.04 -3.95 -6.80; Ti 1.37 2.79 7.23; Ti -1.56 2.79 7.21; Mo 2.59 7.60 -0.12; Mo 2.68 3.77 -6.74; Mo -2.78 3.77 -6.72; Mo 2.68 -3.95 -6.79; N -1.17 -7.48 3.46; Mo -2.76 -3.96 -6.83; N 1.44 -0.64 8.47; N -1.50 -0.64 8.50; N 1.30 6.23 5.89; Ti 0.12 -4.92 7.14; N -0.09 1.93 8.50; N 0.18 -6.63 5.88; Ti -0.16 5.36 7.16; N 0.05 -3.21 8.40; Ti -2.83 -4.93 7.15; Mo 0.09 0.03 -9.14; N 2.85 1.93 8.50; N -3.02 1.94 8.46; Ti 3.06 -4.92 7.14; Mo 2.65 7.65 -4.54; N -2.76 -6.63 5.88; Mo -0.96 6.38 -6.69; Ti 2.78 5.36 7.18; Mo 2.72 -0.14 -8.98; Mo 1.77 6.36 -6.72; N 2.99 -3.21 8.37; Mo 0.79 -2.73 -9.03; N -2.90 -3.20 8.44; Mo -2.62 0.00 -9.17; Mo -1.89 -2.71 -8.97; Mo -1.06 2.65 -9.14; N 1.32 4.52 8.41; Mo 1.83 2.57 -9.12; N -1.62 4.53 8.37; Ti 0.00 -1.50 9.67; Ti 1.39 1.10 9.71; Ti -2.70 -8.33 4.68; Ti -1.57 1.09 9.77; Mo -3.78 2.39 -8.91; Mo -3.71 6.36 -6.76; Mo 3.50 -2.81 -9.10; Ti 2.95 -1.52 9.64; N -1.34 -5.77 8.34; N 1.60 -5.76 8.34; Ti -2.95 -1.46 9.73; Mo 0.84 5.05 -8.93; Ti -0.17 3.70 9.60; Mo -1.78 5.16 -8.83; Ti -1.27 -7.50 7.14; Ti -1.39 -4.08 9.61; Ti 1.56 -4.07 9.60; Mo -1.01 -5.34 -9.08; N -1.18 1.07 -10.49; N 1.71 1.04 -10.48; Ti 2.78 3.69 9.66; Ti -3.10 3.72 9.57; N 0.35 -1.42 -10.63; N -2.58 -1.48 -10.59; N 0.36 3.65 -10.41; N 3.31 -1.36 -10.63; N -1.01 -3.86 -10.57; N 1.95 -3.79 -10.47; N -2.83 3.87 -10.27; N 3.23 3.61 -10.44; Ti 0.14 -6.59 9.55; Mo -0.01 7.54 -9.05; Ti -2.77 -6.61 9.57; Ti 3.07 -6.57 9.54; Mo 2.82 7.52 -9.01; N -2.74 -8.33 8.34; N 1.46 6.54 -10.38; N -1.41 6.54 -10.42; N -4.27 6.51 -10.47"}, "run_times": ["relaxations with the learned potential PET-MAD, which propose the guest's sites, 3 runs (128 to 174 atoms): 91 to 303 s each on 16 vCPUs (AMD EPYC, Intel Xeon).", "r²SCAN relaxation, 15 runs (128 to 174 atoms): 151 to 673 s each on 8 vCPUs (AMD EPYC, Intel Xeon).", "r²SCAN single point, with a search for lower electronic states, in the DFT code, 2 runs (128 to 174 atoms): 35 to 81 s each on one H200.", "r²SCAN single point, with a search for lower electronic states, in the DFT code, 10 runs (128 to 174 atoms): 799 to 1,928 s each on 16 vCPUs (AMD EPYC, AMD EPYC 9755, Intel Xeon, Intel Xeon Platinum 8488C).", "PBEsol stresses of the perfect crystal, for its lattice, in the DFT code (1 atoms): 5 s on 16 vCPUs (AMD EPYC).", "PBEsol single point, with a search for lower electronic states, in the DFT code, 6 runs (128 to 175 atoms): 34 to 45 s each on one H100.", "PBEsol single point, with a search for lower electronic states, in the DFT code (128 atoms): 269 s on 16 vCPUs (AMD EPYC).", "RPBE stresses of the perfect crystal, for its lattice, in the DFT code (1 atoms): 4 s on 16 vCPUs (AMD EPYC).", "RPBE single point, with a search for lower electronic states, in the DFT code, 6 runs (128 to 175 atoms): 22 to 51 s each on one H100.", "RPBE single point, with a search for lower electronic states, in the DFT code (128 atoms): 164 s on 16 vCPUs (AMD EPYC).", "PBEsol single point, with a search for lower electronic states, in the DFT code, 2 runs (174 atoms): 30 to 34 s each on one H200.", "RPBE single point, with a search for lower electronic states, in the DFT code, 2 runs (174 atoms): 33 to 40 s each on one H200.", "r²SCAN relaxation (174 atoms): 18 s on one H200.", "r²SCAN relaxation, 5 runs (174 to 175 atoms): 555 to 1,354 s each on 16 vCPUs (AMD EPYC 9755, Intel Xeon 6975P-C).", "r²SCAN relaxation, 9 runs (174 to 175 atoms): 20 to 47 s each on one H100.", "r²SCAN single point, with a search for lower electronic states, in the DFT code, 4 runs (174 to 175 atoms): 91 to 127 s each on one H100."]}